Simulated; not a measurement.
{"formula": "Cu3Sn4O12", "space_group": "Im-3", "property": "relaxed structure and formation energy", "method": {"name": "r²SCAN", "program": "dft", "known_error": "On oxides and halides in our tests, it missed measured formation enthalpies by 0.07 eV per atom and volumes by 1% on average. Its competing phases and elements may have used one too. Put on one zero, their energies agreed within 0.13 meV per atom in nine of ten, but about one magnetic run in fifty ended in another state."}, "notes": ["A learned potential took the relaxation's first steps, and DFT finished it. No distortion of lower symmetry was looked for, except any that an order of spins or orbitals brings, so the crystal may be unstable against one.", "The values with spin–orbit coupling rest on a further run, with no atom moved and the spins started along c. All the others leave it out.", "The hull is built from a list of measured and predicted phases of these elements, in the same method. Most of those were relaxed by a learned potential and then loosely by DFT, which in a few left the potential's cell as it was.", "In our tests the cohesive energies of 22 transition metals missed by 0.4 eV per atom on average, and a compound carries its elements' errors in proportion.", "The states at the Fermi level are averaged over about 0.1 eV.", "The formation energy is relative to fcc Cu, grey Sn and O₂ molecules.", "Our list of phases has no other structure of this formula, so none was compared.", "The relaxed crystal is itself among the listed phases, one from the Materials Project.", "Without a U, r²SCAN can turn an insulating oxide or halide with moments into a metal.", "r²SCAN can give a metal moments that are too large, or that the real one lacks, and can choose the wrong order."], "caution": "Some of these results are doubtful; see the notes after them.", "values": {"formation_energy_eV_per_atom": -1.358, "energy_above_hull_meV_per_atom": 69, "cohesive_energy_eV_per_atom": 4.45, "band_gap_eV": 0.0, "states_at_fermi_level_per_eV_per_atom": 0.6, "unenhanced_sommerfeld_coefficient_mJ_per_K2_per_mol_of_atoms": 1.42, "density_g_per_cm3": 6.52, "volume_Å3_per_atom": 11.49, "magnetic_order": "ferromagnetic", "kind_of_order_is_decided_in_this_method": false, "net_moment_μB_per_formula_unit": 1.0, "formation_energy_with_spin_orbit_eV_per_atom": -1.353, "band_gap_with_spin_orbit_eV": 0.0, "states_at_fermi_level_with_spin_orbit_per_eV_per_atom": 0.6, "dimensions_of_bonding": 3, "is_polar": false, "nearest_neighbours_Å": {"Cu–O": 1.87, "Sn–O": 2.06}, "neighbours": {"Cu": "4 O at 1.87 Å [CuO₄ square]", "Sn": "6 O at 2.06 Å [SnO₆ octahedron, angles 86 to 94°]", "O": "1 Cu at 1.87 Å and 2 Sn at 2.06 Å"}, "shortest_distances_of_other_pairs_Å": {"Cu–Sn": 3.28, "Cu–Cu": 3.79, "Sn–Sn": 3.79}, "lowest_mixture_of_other_formulas": [{"formula": "SnO2", "space_group": "P4_2/mnm", "share_of_atoms": 0.632, "formation_energy_eV_per_atom": -1.869, "structure_is_from": "the Materials Project"}, {"formula": "Cu3O4", "space_group": "P2_1/c", "share_of_atoms": 0.368, "formation_energy_eV_per_atom": -0.668, "structure_is_by_analogy": true}], "energy_above_that_mixture_meV_per_atom": 69}, "structure": {"cell": {"a": 7.586}, "sites": [["Cu", "6b", 0, 0.5, 0.5], ["Sn", "8c", 0.25, 0.25, 0.25], ["O", "24g", 0, 0.1726, 0.3235]], "relaxed_in": "r²SCAN", "before_relaxation": {"source": "a calculated one from the Materials Project", "space_group": "Im-3", "cell": {"a": 7.698}, "sites": [["Cu", "6b", 0, 0.5, 0.5], ["Sn", "8c", 0.25, 0.25, 0.25], ["O", "24g", 0, 0.1723, 0.3235]]}}, "notes_on_the_results": {"notes": ["Through its 4 O, Cu shares corners with 8 Sn. Through its 6 O, Sn shares corners with 6 Cu and 6 Sn (Sn–O–Sn 134°).", "The magnetic order is undecided, since the lowest states are too close to rank with confidence."]}, "run_times": {"relaxation_and_ground_state": ["The learned potential PET-MAD, first guess at the structure, which DFT may not use (19 atoms): 28 s on 4 vCPUs (AMD EPYC).", "r²SCAN single point, 4 runs (19 atoms): from 9 s (5×5×5 k-mesh, light settings) to 15 s (108 k-points, spin-polarised, light settings) on 4 vCPUs (AMD EPYC), summing to 52 s.", "r²SCAN single point, 6 runs (spin-polarised): from 10 s (38 atoms, 54 k-points, light settings) to 62 s (38 atoms, 256 k-points) on 16 vCPUs (AMD EPYC), summing to 2.4 min.", "r²SCAN relaxation (19 atoms, 6×6×6 k-mesh, spin-polarised, 5 steps): 12 s on 16 vCPUs (AMD EPYC).", "r²SCAN single point with band energies, 3 runs (19 atoms, 8×8×8 k-mesh, spin-polarised): from 17 s (bands at 57 k-points) to 17 s (bands at 15 k-points) on 16 vCPUs (AMD EPYC), summing to 51 s.", "r²SCAN single point with density of states (19 atoms, 5×5×5 k-mesh, 10×10×10 k-mesh for the density of states, spin-polarised): 13 s on 16 vCPUs (AMD EPYC).", "r²SCAN+SOC single point with density of states (19 atoms, 5×5×5 k-mesh, 10×10×10 k-mesh for the density of states): 4.8 min on 16 vCPUs (AMD EPYC).", "Together these used 2.3 vCPU-hours."]}}